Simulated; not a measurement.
{"series": "The cleavage of fcc Ag", "what_changes": "the plane", "about": "These values are gathered from the members' own records, and the series may have further members that aren't given here. A pair of members is compared in the methods that have both. The methods disagree on it if two put it in opposite orders, each by more than any stated margin, and it's otherwise too close to tell if one is within that margin. Signs are counted likewise. A percentage is null where the mean size is within the margin. Agreement between methods doesn't show that they're right.", "quantities": [{"quantity": "the lowest relaxed work of separation, in J/m²", "methods_and_checks": ["The work of separation is the energy to part the crystal at a cut, per unit area, and so is the sum of the two new faces' energies. The rigid one moves the two sides apart with no atom relaxed, and the traction is its slope with the opening. r²SCAN relaxed a member in VASP 6.6.1 (a patched build), and any other functional is a single point on its structures, strained to its own lattice but for HSE06 and r²SCAN+rVV10. The main method missed its check against published measurements, most of them taken from abstracts or at second hand: Griffith's toughness was off by 64% (1.3 MPa√m) at the median of 12 measured planes of metallic crystals, and too low in 9, as plastic flow adds to the real one, and the order was right in 60% of the pairs whose measurements differ by over 30%. The plane of lowest toughness was one that is seen to cleave most readily in 36 of 47 crystals."], "members": [{"member": "(1 1 1)", "r2SCAN": 1.838, "PBEsol": 2.03, "RPBE": 1.112, "r2SCAN+rVV10": 2.36}, {"member": "(1 0 0)", "r2SCAN": 2.02, "PBEsol": 2.25, "RPBE": 1.251, "r2SCAN+rVV10": 2.55}, {"member": "(1 1 0)", "r2SCAN": 2.14, "PBEsol": 2.38, "RPBE": 1.333, "r2SCAN+rVV10": 2.68}], "agreement": {"margin": 0.03, "all methods": {"on_each_member's_sign": {"agree": 3, "disagree": 0}, "on_each_pair's_order": {"agree": 3, "disagree": 0}}, "PBEsol against r2SCAN": {"on_each_member's_sign": {"agree": 3, "disagree": 0}, "on_each_pair's_order": {"agree": 3, "disagree": 0}, "mean_difference": 0.221, "mean_absolute_difference_as_percent_of_the_mean_size": 11.0, "mean_absolute_difference_in_changes_between_members_as_percent_of_their_mean_size": 15.9}, "RPBE against r2SCAN": {"on_each_member's_sign": {"agree": 3, "disagree": 0}, "on_each_pair's_order": {"agree": 3, "disagree": 0}, "mean_difference": -0.767, "mean_absolute_difference_as_percent_of_the_mean_size": 38.4, "mean_absolute_difference_in_changes_between_members_as_percent_of_their_mean_size": 26.8}, "r2SCAN+rVV10 against r2SCAN": {"on_each_member's_sign": {"agree": 3, "disagree": 0}, "on_each_pair's_order": {"agree": 3, "disagree": 0}, "mean_difference": 0.531, "mean_absolute_difference_as_percent_of_the_mean_size": 26.5, "mean_absolute_difference_in_changes_between_members_as_percent_of_their_mean_size": 6.0}}}, {"quantity": "the rigid work of separation, in J/m²", "methods_and_checks": ["The work of separation is the energy to part the crystal at a cut, per unit area, and so is the sum of the two new faces' energies. The rigid one moves the two sides apart with no atom relaxed, and the traction is its slope with the opening. r²SCAN relaxed a member in VASP 6.6.1 (a patched build), and any other functional is a single point on its structures, strained to its own lattice but for HSE06 and r²SCAN+rVV10. The main method missed its check against published measurements, most of them taken from abstracts or at second hand: Griffith's toughness was off by 64% (1.3 MPa√m) at the median of 12 measured planes of metallic crystals, and too low in 9, as plastic flow adds to the real one, and the order was right in 60% of the pairs whose measurements differ by over 30%. The plane of lowest toughness was one that is seen to cleave most readily in 36 of 47 crystals."], "members": [{"member": "(1 1 1)", "r2SCAN": 1.841, "PBEsol": 2.03, "RPBE": 1.114, "r2SCAN+rVV10": 2.37}, {"member": "(1 0 0)", "r2SCAN": 2.03, "PBEsol": 2.25, "RPBE": 1.256, "r2SCAN+rVV10": 2.57}, {"member": "(1 1 0)", "r2SCAN": 2.2, "PBEsol": 2.44, "RPBE": 1.369, "r2SCAN+rVV10": 2.76}], "agreement": {"margin": 0.03, "all methods": {"on_each_member's_sign": {"agree": 3, "disagree": 0}, "on_each_pair's_order": {"agree": 3, "disagree": 0}}, "PBEsol against r2SCAN": {"on_each_member's_sign": {"agree": 3, "disagree": 0}, "on_each_pair's_order": {"agree": 3, "disagree": 0}, "mean_difference": 0.216, "mean_absolute_difference_as_percent_of_the_mean_size": 10.7, "mean_absolute_difference_in_changes_between_members_as_percent_of_their_mean_size": 14.2}, "RPBE against r2SCAN": {"on_each_member's_sign": {"agree": 3, "disagree": 0}, "on_each_pair's_order": {"agree": 3, "disagree": 0}, "mean_difference": -0.777, "mean_absolute_difference_as_percent_of_the_mean_size": 38.4, "mean_absolute_difference_in_changes_between_members_as_percent_of_their_mean_size": 29.0}, "r2SCAN+rVV10 against r2SCAN": {"on_each_member's_sign": {"agree": 3, "disagree": 0}, "on_each_pair's_order": {"agree": 3, "disagree": 0}, "mean_difference": 0.543, "mean_absolute_difference_as_percent_of_the_mean_size": 26.8, "mean_absolute_difference_in_changes_between_members_as_percent_of_their_mean_size": 8.6}}}, {"quantity": "the peak of the rigid traction, in GPa", "methods_and_checks": ["The work of separation is the energy to part the crystal at a cut, per unit area, and so is the sum of the two new faces' energies. The rigid one moves the two sides apart with no atom relaxed, and the traction is its slope with the opening. r²SCAN relaxed a member in VASP 6.6.1 (a patched build), and any other functional is a single point on its structures, strained to its own lattice but for HSE06 and r²SCAN+rVV10. The main method missed its check against published measurements, most of them taken from abstracts or at second hand: Griffith's toughness was off by 64% (1.3 MPa√m) at the median of 12 measured planes of metallic crystals, and too low in 9, as plastic flow adds to the real one, and the order was right in 60% of the pairs whose measurements differ by over 30%. The plane of lowest toughness was one that is seen to cleave most readily in 36 of 47 crystals."], "members": [{"member": "(1 1 1)", "r2SCAN": 12.0, "PBEsol": 14.2, "RPBE": 8.53, "r2SCAN+rVV10": 13.8}, {"member": "(1 0 0)", "r2SCAN": 12.5, "PBEsol": 14.9, "RPBE": 8.89, "r2SCAN+rVV10": 14.3}, {"member": "(1 1 0)", "r2SCAN": 12.2, "PBEsol": 14.4, "RPBE": 8.78, "r2SCAN+rVV10": 14.0}], "agreement": {"margin": 0.3, "all methods": {"on_each_member's_sign": {"agree": 3, "disagree": 0}, "on_each_pair's_order": {"agree": 1, "disagree": 0, "too_close_to_tell": 2}}, "PBEsol against r2SCAN": {"on_each_member's_sign": {"agree": 3, "disagree": 0}, "on_each_pair's_order": {"agree": 1, "disagree": 0, "too_close_to_tell": 2}, "mean_difference": 2.27, "mean_absolute_difference_as_percent_of_the_mean_size": 18.5, "mean_absolute_difference_in_changes_between_members_as_percent_of_their_mean_size": 40.0}, "RPBE against r2SCAN": {"on_each_member's_sign": {"agree": 3, "disagree": 0}, "on_each_pair's_order": {"agree": 1, "disagree": 0, "too_close_to_tell": 2}, "mean_difference": -3.5, "mean_absolute_difference_as_percent_of_the_mean_size": 28.6, "mean_absolute_difference_in_changes_between_members_as_percent_of_their_mean_size": 38.0}, "r2SCAN+rVV10 against r2SCAN": {"on_each_member's_sign": {"agree": 3, "disagree": 0}, "on_each_pair's_order": {"agree": 1, "disagree": 0, "too_close_to_tell": 2}, "mean_difference": 1.8, "mean_absolute_difference_as_percent_of_the_mean_size": 14.7, "mean_absolute_difference_in_changes_between_members_as_percent_of_their_mean_size": 0.0}}}, {"quantity": "Griffith's toughness at its least, in MPa√m", "methods_and_checks": ["The work of separation is the energy to part the crystal at a cut, per unit area, and so is the sum of the two new faces' energies. The rigid one moves the two sides apart with no atom relaxed, and the traction is its slope with the opening. r²SCAN relaxed a member in VASP 6.6.1 (a patched build), and any other functional is a single point on its structures, strained to its own lattice but for HSE06 and r²SCAN+rVV10. The main method missed its check against published measurements, most of them taken from abstracts or at second hand: Griffith's toughness was off by 64% (1.3 MPa√m) at the median of 12 measured planes of metallic crystals, and too low in 9, as plastic flow adds to the real one, and the order was right in 60% of the pairs whose measurements differ by over 30%. The plane of lowest toughness was one that is seen to cleave most readily in 36 of 47 crystals."], "members": [{"member": "(1 1 1)", "r2SCAN": 0.403}, {"member": "(1 0 0)", "r2SCAN": 0.397}, {"member": "(1 1 0)", "r2SCAN": 0.408}]}]}